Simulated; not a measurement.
{"formula": "SrCa(CO3)2", "space_group": "Pmc2_1", "property": "lattice thermal conductivity", "of": {"temperature_K": 600}, "method": {"name": "the phonons' Boltzmann equation with three-phonon, four-phonon and isotope scattering, and wave-like tunnelling between branches, on forces from r²SCAN", "program": "The DFT code, phono3py 4.13 and FourPhonon 1.3, with our own scripts for the force constants", "known_error": "In our tests near 300 K, some in PBEsol, crystals that were too anharmonic for this method or had imaginary modes came out at 0.3 to 4 times the measured value."}, "notes": ["The crystal is taken as perfectly ordered, and any mixing of its elements on one kind of site, as in a solid solution, would usually lower the conductivity, and greatly if their masses differ widely.", "An element's sites are numbered in the order in which the structure lists them.", "Wavevectors q are in the reciprocal axes of the conventional cell.", "The remaining notes are on the crystal's structure and ground state.", "The gap in r²SCAN is typically 20 to 30% too narrow, by our tests."], "caution": "Some of these results are doubtful; see the notes after them.", "values": {"conductivity_W_per_m_K": null}, "structure": {"cell": {"a": 5.246, "b": 6.393, "c": 7.343}, "sites": [["Sr", "2a", 0, 0.1115, 0], ["Ca", "2b", 0.5, 0.4823, 0.2947], ["C", "2a", 0, 0.4139, 0.5835], ["C", "2b", 0.5, 0.0383, 0.3222], ["O", "2a", 0, 0.2436, 0.6702], ["O", "2b", 0.5, 0.1504, 0.881], ["O", "4c", 0.211, 0.4923, 0.041], ["O", "4c", 0.2884, 0.1372, 0.2967]], "relaxed_in": "r²SCAN", "starting_structure": "a calculated one from the Materials Project"}, "ground_state": {"method": "r²SCAN", "program": "dft", "energy_above_hull_meV_per_atom": 3, "magnetic_order": "none"}, "notes_on_the_results": {"notes": ["The conductivity isn't settled, since the calculation gives its phonons a mean width of 12.5% of their frequencies, which is too wide for the method, whose limit is 8%. That width may be the method's error, since the crystal has stiff bonds, with phonons up to 1607 cm⁻¹, and where such bonds swing, as in a molecular ion, this method can overstate four-phonon scattering. Without four-phonon scattering, whose calculated rates are unsure once they are so high, the mean width would be 4.3%. The fitted force constants give no imaginary phonon.", "The solution itself came to 1.00 W/(m K), as a mean over directions. That and the figures below may be far off, and count as no values. In our tests, crystals that were too anharmonic mostly came out at 0.4 to 0.9 times their measured conductivities, but CuI at 4 times. The force constants were fitted to the forces in 70 randomly displaced supercells, with Born charges found by perturbation theory with r²SCAN.", "By direction, the solution came to 0.96 W/(m K) along a, 1.07 along b and 0.96 along c.", "The heat capacity is 2.80 MJ/(m³ K). In displacements as large as classical thermal motion's, the cubic forces are 18% of the harmonic ones. The strongest bonds set that figure, which says little of a loosely held atom. Over all the modes, most of which carry little heat, the phonons' widths are on average 12.5% of their frequencies, and would be 4.3% without four-phonon scattering. Four-phonon collisions make 46% of the scattering of those that carry the heat.", "Half of the heat is carried by phonons below 66 cm⁻¹, and nine tenths below 264, in a spectrum that reaches 1607 and whose widest gap runs from 353 to 680. Half is carried by free paths of over 1.9 nm, in modes that hold 0.98% of the heat capacity. Half is carried by phonons that are faster than 2.6 km/s, and half by those that live longer than 0.66 ps. These medians follow whichever modes still carry the heat, so more scattering can raise them.", "By frequency, in steps of 100 cm⁻¹ from zero, the shares of the heat are 69, 14, 9, 3, 0, 0 and 1%, with 4% above 700. By branch, counted from the lowest at each wavevector, the first 6 carry 18, 23, 23, 4, 2 and 1%, and the other 54 together 29%.", "These are the 8 modes with the largest shares of the heat on this mesh of 315 wavevectors, each with its number of equivalent wavevectors, its frequency, speed and lifetime, and their joint share: branch 3 at q = (0, 0, 1/5), ×2, 51 cm⁻¹, 5.3 km/s, 4.5 ps, 7.7%; branch 3 at q = (0, 1/7, 1/5), ×4, 68 cm⁻¹, 5.4 km/s, 1.3 ps, 3.6%; branch 2 at q = (0, 1/7, 0), ×2, 22 cm⁻¹, 2.9 km/s, 8.4 ps, 3.3%; branch 3 at q = (0, 1/7, 0), ×2, 50 cm⁻¹, 6.3 km/s, 1.7 ps, 3.2%; branch 1 at q = (0, 0, 1/5), ×2, 26 cm⁻¹, 2.8 km/s, 6.1 ps, 2.9%; branch 2 at q = (0, 1/7, 1/5), ×4, 39 cm⁻¹, 3.2 km/s, 2.4 ps, 2.2%; branch 3 at q = (1/9, 0, 1/5), ×4, 66 cm⁻¹, 5.0 km/s, 0.88 ps, 2.0%; branch 2 at q = (1/9, 1/7, 1/5), ×8, 49 cm⁻¹, 3.5 km/s, 0.88 ps, 1.8%. The modes nearest Γ also stand for the longer waves that the mesh misses, so their shares, and those of the lowest frequencies, depend on the mesh. The four-phonon rates are sampled at random, so the lifetime and share of a mode that is scattered mostly that way can be far off.", "It would be 49% higher without four-phonon scattering, the same with one isotope of each element, and the same by relaxation times, which treat every collision as resisting the flow. Tunnelling between modes gives 61% of it, or 0.61 W/(m K), which is left out of the shares of the heat above. Our own correction for the longest sound waves, which phono3py's mesh samples poorly, gives 6% of the conductivity. In grains of 100 nm, whose walls scatter every phonon, it is 0.97 W/(m K), or 97% as much. Of the heat in those grains, tunnelling aside, half is carried below 67 cm⁻¹ and nine tenths below 269, and the lowest three branches carry 62%. With the bulk crystal's tunnelling, the conductivity within such a grain is 0.95 W/(m K) along a, 1.05 along b and 0.92 along c. Tunnelling isn't calculated again for the mean values without four-phonon scattering, with one isotope of each element and in grains, but is held at 0.61 W/(m K).", "By the fitted force constants, the lowest optical mode at Γ is 92 cm⁻¹, with 81% of its kinetic energy on O (48% on O1 and 27% on O3) and 14% on Ca; and the lowest mode of the waves that double the cell, at q = (1/2, 0, 0), is 55 cm⁻¹, with 55% of its kinetic energy on O (22% on O1 and 15% on O3) and 31% on Ca.", "At 600 K its phonons are strongly damped. Heat then also shifts their frequencies, which is left out, and can change the value by a third or more. The widths and the four-phonon share may be too high, and the conductivity too low, since the crystal has stiff bonds, with phonons up to 1607 cm⁻¹, and where such bonds swing, as in a molecular ion, this method can overstate four-phonon scattering.", "A separate calculation of its harmonic spectrum, by frozen waves, found no imaginary mode at its own wavevectors."]}, "run_times": {"this_property": ["Drawing of randomly displaced supercells: 2 s on 4 vCPUs (Intel Xeon).", "r²SCAN single point, 72 runs: from 7 s (60 atoms, 6 k-points) to 24 s (100 atoms, 2×2×2 k-mesh) on 16 vCPUs, summing to 15 min.", "r²SCAN single point, 2 runs (60 atoms, 4 k-points): 19 to 23 s each on 4 vCPUs (AMD EPYC).", "r²SCAN DFPT permittivity and Born charges with their ground state (20 atoms, 54 k-points, further k-points of its own for the field's response): 14 s on 16 vCPUs (AMD EPYC).", "phono3py and FourPhonon, phonon Boltzmann transport with three-phonon scattering and randomly sampled four-phonon processes, after a fit of force constants to given forces (20 atoms, 315 three-phonon q-points): 6.6 min on 16 vCPUs (AMD EPYC).", "Together these used 6.0 vCPU-hours."]}}